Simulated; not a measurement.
{"material": "amorphous SiO₂/largely crystalline HfO₂ with an oxide layer of 75% Li and 25% W", "family": "dipole layers between amorphous silica and largely crystalline hafnia", "design": {"dopant": "Li", "codopant": "W", "share": 25}, "added_cations_1e14_per_cm2": {"Li": 5.44, "W": 1.81}, "method": "Learned potentials made this structure. NEP89 quenched the two films, and PET-MAD relaxed them, and then, with every mass set to 25 u, melted the middle of the stack at 5000 K, held it at 3200 K for 4.5 ps, cooled it to 1400 K in 9 ps and then to 100 K, and relaxed it. r²SCAN at 500 eV (PAW, Γ point, dipole correction) then relaxed it for up to 12 steps, towards 0.12 eV/Å. Atoms tagged 0 stayed where the potentials put them, and those tagged 2 moved as one body. The undoped stacks' and crystalline oxides' values were calculated beforehand in the DFT code, with the same PAW files. A threshold shift is the vacuum step of a blank, which is the same stack with a layer of HfO₂, less this stack's.", "check_against_measurements": "This method missed its check: for six elements, differences between mean shifts were 0.32 V off, where 0.25 was allowed and predicting no change gives 0.44. That supports a large change's direction, and not its size. The other quantities are unchecked. No measured shift was compared for Li. No measured shift was compared for W.", "limits": "There is no silicon channel, gate metal or fixed charge, and the layer was put at the interface by hand. The potentials have no explicit long-range electrostatics. PET-MAD's energies favour large dipoles more than r²SCAN's do, so it probably exaggerates differences between layers. The slab's free faces can set its gap. The melt's height is fixed by an assumed volume for each oxide, which the added thickness mostly repeats.", "note": "This is one small glass. Its step scatters from glass to glass by 0.6 to 1.2 V, depending on the layer, so only the mean of many is a prediction. A state's shares are as the DFT code divides it among the atoms, and another division would give other shares.", "zero_of_the_shifts": "The blank only adds HfO₂ to HfO₂, which should shift nothing, yet its vacuum step lies 0.26 ± 0.05 V from that of the stack with no layer, for an unknown cause. So the zero of these shifts is unsure by about that much, and those from the blank were mostly more negative than the measured ones.", "threshold_shift_of_all_cells_V": {"mean": -0.741, "standard_error": 0.079, "cells": 127, "mean_from_the_stack_with_no_layer": -0.474}, "r2SCAN": {"vacuum_step_hafnia_less_silica_eV": -2.192, "slab_gap_eV": 2.105, "highest_filled_state_shares": {"O": 0.92, "Si": 0.05, "Hf": 0.0, "Li": 0.03, "W": 0.0}, "lowest_empty_state_shares": {"O": 0.38, "Si": 0.0, "Hf": 0.07, "Li": 0.0, "W": 0.54}, "threshold_shift_V": 1.419, "largest_force_left_eV_per_angstrom": 0.083, "dopants": {"Li": {"effective_coordination_number": 3.12, "oxygen_bond_angstrom": 1.964, "share_of_its_oxygens_on_Si": 0.5, "share_of_its_oxygens_on_Hf": 0.69}, "W": {"effective_coordination_number": 4.73, "oxygen_bond_angstrom": 1.856, "share_of_its_oxygens_on_Si": 0.09, "share_of_its_oxygens_on_Hf": 0.82}}, "Si_O_Si_bridges": 42, "oxygens_on_one_Si": 12, "O_O_bonds": 0}, "structure_from_the_learned_potentials": {"cell_angstrom": [10.5, 10.5, 28.0], "elements": "O O O O O O Si O O O O Si O Si O O O O O O Si Si O O O Si O O Si Si O O Si O O O Si Si O O O Si O Si O Si O O O O O Si Si Si O O Si Si O Si O Si O Si O O O Si O O O Si O O O Hf O O O Hf Hf Hf O O O Hf Hf O O O O O O O O O O O Hf O O Hf O Hf O Hf O O Hf Hf O O Hf O O Hf Hf Hf O O O O O Hf Hf Hf O O O O O O Hf O O O Hf Hf O O Hf Hf O O O Li O W W O Li O O O Li Li O O Li Li O", "tags": "10001101011011010100010001101011110100110100101110011000110110110010001012112222121121221212222111111221211221212112211222212111121221121112221211111111111111111", "positions_angstrom": [[0.916, 6.43, 14.729], [0.661, 9.747, 8.023], [6.392, 0.08, 5.758], [7.056, 6.276, 7.648], [8.955, 0.968, 11.452], [6.6, 4.457, 9.542], [3.548, 4.322, 8.27], [0.316, 0.49, 15.331], [1.014, 5.761, 5.4], [2.366, 8.784, 10.219], [5.802, 9.69, 14.237], [2.032, 4.522, 5.699], [7.613, 9.58, 16.319], [6.488, 9.494, 9.816], [0.21, 8.219, 5.905], [8.578, 2.134, 9.3], [8.786, 9.761, 6.748], [3.633, 5.406, 9.442], [6.623, 9.384, 8.172], [3.448, 2.837, 8.917], [7.683, 5.137, 8.578], [4.235, 9.388, 14.016], [4.848, 4.446, 7.3], [6.923, 8.059, 5.822], [3.56, 4.6, 5.047], [10.268, 6.398, 9.413], [5.011, 4.556, 11.58], [0.083, 6.417, 7.811], [1.684, 9.946, 9.305], [8.781, 2.547, 7.772], [7.594, 8.769, 10.715], [3.778, 6.964, 11.51], [0.301, 10.076, 13.978], [0.533, 0.693, 12.842], [0.452, 0.403, 5.644], [0.562, 2.751, 11.164], [10.4, 6.648, 6.201], [6.131, 1.59, 6.325], [0.595, 5.14, 10.064], [9.199, 5.476, 14.697], [1.228, 3.154, 5.25], [0.95, 4.31, 11.388], [7.602, 1.926, 6.884], [0.953, 1.858, 6.211], [10.322, 7.746, 10.199], [5.069, 4.354, 5.694], [8.709, 5.892, 9.557], [5.004, 8.948, 10.189], [7.106, 2.862, 11.477], [2.431, 1.623, 6.82], [10.278, 2.245, 7.265], [0.077, 1.244, 11.419], [7.732, 1.662, 10.603], [3.51, 1.493, 8.012], [5.62, 2.829, 5.373], [5.017, 1.381, 7.479], [0.201, 4.993, 14.317], [6.582, 4.397, 11.192], [8.871, 6.285, 5.715], [3.745, 5.399, 11.064], [0.686, 0.303, 10.259], [7.275, 6.494, 6.056], [7.407, 5.51, 11.941], [3.729, 8.534, 11.077], [2.263, 4.556, 7.311], [8.531, 4.134, 7.64], [6.595, 0.604, 10.19], [10.399, 9.663, 6.577], [6.222, 5.468, 5.301], [3.064, 0.186, 8.822], [3.786, 9.424, 12.469], [7.186, 9.444, 6.637], [0.582, 1.295, 19.217], [4.055, 10.184, 22.941], [3.995, 6.665, 19.216], [9.17, 7.807, 18.856], [9.292, 2.537, 20.939], [7.551, 7.744, 22.895], [7.557, 10.186, 22.944], [5.802, 3.785, 22.523], [4.104, 0.227, 17.222], [7.554, 1.126, 21.418], [7.406, 9.195, 18.954], [4.054, 1.304, 19.094], [4.053, 2.491, 22.89], [9.442, 7.482, 15.218], [4.058, 6.371, 21.417], [9.304, 0.007, 21.13], [0.809, 3.734, 15.151], [4.052, 4.934, 22.949], [3.353, 10.007, 15.293], [2.298, 2.531, 20.938], [0.558, 4.931, 22.953], [9.299, 7.785, 20.938], [5.806, 0.008, 21.126], [5.086, 9.047, 17.339], [0.564, 3.918, 18.958], [1.462, 8.96, 13.83], [2.179, 7.889, 15.317], [7.516, 3.84, 19.193], [9.18, 1.338, 17.284], [5.807, 9.036, 22.516], [5.8, 2.534, 20.935], [5.788, 2.665, 18.774], [7.552, 4.936, 22.953], [9.33, 2.852, 18.813], [4.206, 7.799, 14.65], [0.548, 2.489, 22.894], [9.301, 3.786, 22.528], [4.276, 5.447, 17.477], [5.806, 5.255, 21.133], [7.639, 1.363, 19.324], [7.554, 6.374, 21.423], [5.939, 6.508, 16.898], [6.152, 1.016, 17.468], [2.308, 9.033, 22.516], [0.558, 6.368, 21.421], [0.599, 0.105, 17.253], [0.569, 8.559, 16.4], [2.314, 7.78, 20.931], [7.547, 2.492, 22.896], [4.061, 7.742, 22.889], [9.306, 5.258, 21.141], [2.35, 7.799, 18.766], [4.054, 1.122, 21.416], [2.099, 2.769, 18.909], [0.552, 7.046, 19.188], [5.89, 4.066, 17.3], [3.385, 4.57, 15.806], [0.563, 7.739, 22.888], [2.385, 9.71, 18.009], [2.306, 5.253, 21.131], [9.305, 9.037, 22.521], [7.527, 7.448, 14.57], [2.854, 2.502, 13.824], [0.556, 10.18, 22.946], [7.565, 5.222, 17.659], [6.085, 8.214, 15.716], [3.838, 3.879, 18.714], [2.302, 0.005, 21.127], [0.553, 1.121, 21.42], [2.304, 3.784, 22.523], [2.763, 6.858, 17.036], [5.807, 7.783, 20.931], [2.501, 4.599, 11.705], [5.833, 8.005, 19.024], [7.657, 6.498, 19.286], [2.703, 2.93, 15.455], [7.8, 0.055, 17.828], [9.435, 9.167, 13.954], [9.387, 9.236, 10.357], [1.783, 1.942, 16.992], [0.169, 4.765, 12.73], [8.799, 6.95, 17.058], [7.602, 9.215, 13.137], [8.111, 6.986, 10.989], [9.0, 3.975, 17.142], [4.122, 1.99, 16.14], [7.644, 5.74, 13.665], [9.842, 2.712, 15.903], [9.621, 9.683, 18.28]]}, "structure_after_r2SCAN": {"cell_angstrom": [10.5, 10.5, 28.0], "elements": "O O O O O O Si O O O O Si O Si O O O O O O Si Si O O O Si O O Si Si O O Si O O O Si Si O O O Si O Si O Si O O O O O Si Si Si O O Si Si O Si O Si O Si O O O Si O O O Si O O O Hf O O O Hf Hf Hf O O O Hf Hf O O O O O O O O O O O Hf O O Hf O Hf O Hf O O Hf Hf O O Hf O O Hf Hf Hf O O O O O Hf Hf Hf O O O O O O Hf O O O Hf Hf O O Hf Hf O O O Li O W W O Li O O O Li Li O O Li Li O", "tags": "10001101011011010100010001101011110100110100101110011000110110110010001012112222121121221212222111111221211221212112211222212111121221121112221211111111111111111", "positions_angstrom": [[0.903, 6.329, 14.646], [0.661, 9.747, 8.023], [6.392, 0.08, 5.758], [7.056, 6.276, 7.648], [8.957, 0.935, 11.432], [6.593, 4.446, 9.53], [3.548, 4.322, 8.27], [0.256, 0.397, 15.293], [1.014, 5.761, 5.4], [2.392, 8.704, 10.131], [5.785, 9.589, 14.143], [2.032, 4.522, 5.699], [7.542, 9.508, 16.237], [6.5, 9.455, 9.811], [0.21, 8.219, 5.905], [8.574, 2.109, 9.295], [8.786, 9.761, 6.748], [3.636, 5.404, 9.445], [6.623, 9.384, 8.172], [3.448, 2.837, 8.917], [7.683, 5.137, 8.578], [4.209, 9.328, 13.934], [4.848, 4.446, 7.3], [6.923, 8.059, 5.822], [3.56, 4.6, 5.047], [10.28, 6.354, 9.409], [5.007, 4.511, 11.577], [0.083, 6.417, 7.811], [1.702, 9.907, 9.28], [8.781, 2.547, 7.772], [7.61, 8.733, 10.715], [3.773, 6.919, 11.522], [0.254, 9.998, 13.931], [0.503, 0.645, 12.833], [0.452, 0.403, 5.644], [0.598, 2.673, 11.104], [10.4, 6.648, 6.201], [6.131, 1.59, 6.325], [0.594, 5.065, 10.016], [9.183, 5.367, 14.648], [1.228, 3.154, 5.25], [0.956, 4.237, 11.335], [7.602, 1.926, 6.884], [0.953, 1.858, 6.211], [10.349, 7.671, 10.248], [5.069, 4.354, 5.694], [8.715, 5.87, 9.56], [5.028, 8.871, 10.176], [7.099, 2.824, 11.459], [2.431, 1.623, 6.82], [10.278, 2.245, 7.265], [0.081, 1.185, 11.393], [7.729, 1.622, 10.589], [3.51, 1.493, 8.012], [5.62, 2.829, 5.373], [5.017, 1.381, 7.479], [0.183, 4.89, 14.253], [6.576, 4.358, 11.172], [8.871, 6.285, 5.715], [3.743, 5.359, 11.061], [0.698, 0.202, 10.282], [7.275, 6.494, 6.056], [7.404, 5.466, 11.927], [3.726, 8.47, 11.026], [2.263, 4.556, 7.311], [8.531, 4.134, 7.64], [6.588, 0.559, 10.205], [10.399, 9.663, 6.577], [6.222, 5.468, 5.301], [3.064, 0.186, 8.822], [3.735, 9.388, 12.402], [7.186, 9.444, 6.637], [0.54, 1.182, 19.14], [4.005, 10.073, 22.859], [3.945, 6.556, 19.136], [9.125, 7.697, 18.778], [9.241, 2.426, 20.858], [7.501, 7.633, 22.814], [7.507, 10.076, 22.862], [5.752, 3.674, 22.442], [4.06, 0.125, 17.14], [7.504, 1.016, 21.336], [7.369, 9.067, 18.878], [3.998, 1.209, 19.032], [4.003, 2.38, 22.809], [9.42, 7.377, 15.152], [4.007, 6.26, 21.336], [9.254, -0.104, 21.048], [0.788, 3.632, 15.095], [4.002, 4.824, 22.867], [3.346, 9.955, 15.216], [2.247, 2.42, 20.856], [0.507, 4.82, 22.871], [9.249, 7.674, 20.856], [5.756, -0.103, 21.044], [5.038, 8.946, 17.253], [0.516, 3.799, 18.908], [1.425, 8.891, 13.789], [2.154, 7.779, 15.225], [7.471, 3.732, 19.108], [9.127, 1.226, 17.213], [5.757, 8.925, 22.434], [5.75, 2.424, 20.853], [5.73, 2.561, 18.689], [7.502, 4.825, 22.871], [9.288, 2.745, 18.727], [4.164, 7.731, 14.561], [0.498, 2.378, 22.812], [9.251, 3.675, 22.446], [4.23, 5.349, 17.39], [5.756, 5.144, 21.052], [7.586, 1.246, 19.249], [7.504, 6.264, 21.341], [5.89, 6.408, 16.812], [6.097, 0.913, 17.408], [2.258, 8.922, 22.434], [0.508, 6.258, 21.339], [0.563, -0.004, 17.197], [0.548, 8.455, 16.338], [2.263, 7.669, 20.849], [7.497, 2.382, 22.814], [4.011, 7.631, 22.807], [9.256, 5.148, 21.059], [2.298, 7.688, 18.679], [4.004, 1.011, 21.334], [2.062, 2.663, 18.831], [0.506, 6.938, 19.114], [5.844, 3.967, 17.229], [3.368, 4.486, 15.699], [0.513, 7.628, 22.806], [2.355, 9.603, 17.955], [2.256, 5.142, 21.049], [9.255, 8.927, 22.439], [7.503, 7.342, 14.529], [2.856, 2.404, 13.756], [0.505, 10.069, 22.865], [7.523, 5.111, 17.574], [6.038, 8.114, 15.626], [3.781, 3.786, 18.629], [2.252, -0.106, 21.045], [0.503, 1.01, 21.339], [2.254, 3.674, 22.442], [2.72, 6.756, 16.957], [5.757, 7.673, 20.849], [2.494, 4.553, 11.688], [5.788, 7.867, 18.93], [7.619, 6.379, 19.204], [2.682, 2.838, 15.382], [7.755, -0.056, 17.762], [9.4, 9.073, 13.899], [9.427, 9.171, 10.405], [1.762, 1.829, 16.923], [0.146, 4.659, 12.673], [8.763, 6.853, 16.983], [7.558, 9.122, 13.054], [8.139, 6.94, 10.995], [8.967, 3.871, 17.064], [4.096, 1.919, 16.093], [7.595, 5.625, 13.661], [9.769, 2.584, 15.788], [9.574, 9.574, 18.207]]}, "run_times": ["melt and quench of 2 cells with the learned potential PET-MAD, 64 runs (161 atoms): 2,930 to 5,419 s each on 4 vCPUs (AMD EPYC, Intel Xeon).", "r²SCAN relaxation, 127 runs (161 atoms): 95 to 744 s each on 16 vCPUs (AMD EPYC, Intel Xeon).", "HSE06 single point, 4 runs (161 atoms): 447 to 603 s each on 16 vCPUs (AMD EPYC, Intel Xeon)."]}